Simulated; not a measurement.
{"formula": "Li4MoO5", "space_group": "P-1", "property": "refractive index and optical absorption", "method": {"name": "r²SCAN by independent particles, moved to HSE06's gap, without excitons, local fields, phonons or spin–orbit coupling", "program": "dft", "known_error": "In our tests on 54 crystals with direct gaps over 1.2 eV, it missed the refractive index measured below the gap by 3% on average, while Abbe numbers were about a quarter too high, and absorption near the edge was often only half the measured."}, "notes": ["The onsets share the error of HSE06's gap. In our tests on 35 oxides of early transition metals to which it gave over 4 eV, HSE06's gap was always wider than the measured one, mostly an edge of absorption, by 1.0 eV on average.", "Coordinates of k are in the reciprocal axes of the conventional cell.", "The remaining notes are on the crystal's structure and ground state.", "A real form can lie above another if it is made at high pressure or temperature. DFT can also misrank two forms, as r²SCAN puts rutile above anatase, and hcp Co above bcc.", "In a wide-gap oxide of Ti, V, Nb, Ta, Mo or W, the gap in r²SCAN is typically 0 to 15% below the measured edge of absorption, by our tests."], "structure": {"cell": {"a": 5.045, "b": 5.111, "c": 7.652, "alpha": 107.93, "beta": 102.26, "gamma": 101.52}, "sites": [["Li", "1a", 0, 0, 0], ["Li", "1f", 0.5, 0, 0.5], ["Li", "2i", 0.0784, 0.1872, 0.703], ["Li", "2i", 0.1878, 0.3844, 0.3886], ["Li", "2i", 0.2809, 0.6046, 0.0986], ["Mo", "2i", 0.3979, 0.7678, 0.7824], ["O", "2i", 0.0755, 0.6069, 0.8447], ["O", "2i", 0.1696, 0.8125, 0.5753], ["O", "2i", 0.2759, 0.0129, 0.2479], ["O", "2i", 0.3688, 0.1782, 0.9595], ["O", "2i", 0.4504, 0.4259, 0.6614]], "relaxed_in": "r²SCAN", "starting_structure": "a measured one from the Crystallography Open Database"}, "values": {"refractive_index_at_long_wavelengths": 2.12, "electronic_permittivity": 4.48, "refractive_index_at_589_nm": 2.19, "refractive_index_at_589_nm_by_polarisation": {"at 35° from b": 2.1, "at 35° from c": 2.2, "at 34° from a": 2.28}, "birefringence_at_long_wavelengths": 0.145, "birefringence_at_589_nm": 0.174, "abbe_number": 20, "onset_of_direct_absorption_at_1_per_μm_eV": 4.32, "onset_above_band_gap_eV": 0.12, "onset_of_direct_absorption_at_10_per_μm_eV": 4.55, "direct_absorption_at_589_nm_per_μm": 0, "efficiency_of_an_ideal_solar_cell_0.5_μm_thick_by_direct_absorption_percent": 0.0}, "ground_state": {"method": "r²SCAN", "program": "dft", "energy_above_hull_meV_per_atom": 11, "magnetic_order": "none"}, "notes_on_the_results": {"notes": ["Every transition is moved up by 1.06 eV, which makes the least direct gap 4.25 eV, as in HSE06. The band gap in HSE06 is 4.20 eV, and without phonons nothing is absorbed between the two.", "The transition across r²SCAN's least direct gap, at a point near k = (0.25, 0.29, −0.25), is weak: its Kane energy 2|p|²/m is 0.07 eV, as a mean over polarisations. No transition at that point up to 3.0 eV higher has a mean Kane energy of 1 eV.", "Some polarisation reaches 1 per μm at 4.26 eV, and at 4.44 eV all of them do, a spread of 0.18 eV. The first polarisation lies at 25° from c and the last at 44° from a, 84° apart.", "Up to 11 eV, the mean ε₂, smoothed, has peaks of 7.3 at 5.0 eV, 7.6 at 5.7 eV and 4.7 at 9.9 eV.", "The remaining notes are on the crystal's structure and ground state.", "The crystal lies 11 meV per atom above another structure of this formula, one from OQMD in space group C2/c."]}, "run_times": {"this_property": ["HSE06 single point with band energies (20 atoms, 40 k-points, bands at 8 k-points): 24 s on 16 vCPUs (AMD EPYC).", "r²SCAN single point with independent-particle optics, 2 runs (20 atoms, 120 k-points): 14 s (1 k-point for the optics, 38 empty bands) and 2.0 min (56 empty bands) on 16 vCPUs (AMD EPYC).", "Together these used 43 vCPU-minutes."]}}